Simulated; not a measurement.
{"formula": "Ag2V4O11", "space_group": "C2/m", "property": "point defect", "of": {"defect": "interstitial V"}, "method": {"name": "r²SCAN supercell at one k-point, searched from several starting structures in PBEsol, relaxed in VASP, given its energies by single points in our DFT code, corrected for its size, and set against HSE06's band edges", "program": "VASP 6.6.1 for the supercells' structures, with our DFT code for their energies, our DFT code for the band edges and the permittivity, and pydefect 0.10.1 for the correction", "known_error": "This sort of defect wasn't checked systematically, but donors' levels deeper than 0.1 eV were 0.4 eV from measured ones on average, and anion vacancies' 0.6 eV; formation energies were 0.5 eV off for Schottky and Frenkel pairs, nearly all in halides, and a like calculation of neutral oxygen vacancies was 0.8 eV off. All those tests but the oxygen vacancies' had VASP's energies for the supercells, and not our DFT code's. The cells weren't relaxed again in our DFT code, which would usually change the energies only slightly. A capture's relaxation and emission peak are more sensitive to that."}, "notes": ["Charges from +5 to +1 were calculated, in a supercell of 102 atoms whose images lie 10.1 Å apart. There, at one mean-value k-point, away from Γ, VASP relaxed 22 defect structures with PBEsol, and then, with r²SCAN, the best at each charge that the defect held. A relaxation stops, often at its first step in the second functional, once it is predicted to gain under 4 meV more in the first or 8 meV in the second, and that gain is counted. One that runs out of steps may have up to 50 meV left. The size correction (after Kumagai and Oba) uses a static permittivity of 10 to 51 by axis.", "By these energies the crystal can't form from O₂ at 1000 K and 1 bar (−1.10 eV for O), so, of the growths that its competing phases allow, the one that needs the least of that gas is taken, whether or not it is the best. These energies put the crystal 4 meV per atom above its competing phases of other formulas, which is within the functional's error, so it is taken as level with them, which narrows the chemical potentials' range or fixes them. From its element at 0 K, whatever else that would form, it costs 6.10 eV less.", "The remaining notes are on the crystal's structure and ground state.", "r²SCAN puts Cu's and Ag's filled d levels too high, so such a compound's gap is typically 0.8 to 1.5 eV too narrow, and can close."], "caution": "Some of these results are doubtful; see the notes after them.", "structure": {"cell": {"a": 15.271, "b": 3.542, "c": 9.449, "beta": 127.24}, "sites": [["Ag", "4i", 0.1172, 0, 0.7261], ["V", "4i", 0.1461, 0, 0.15], ["V", "4i", 0.3663, 0, 0.5776], ["O", "2a", 0, 0, 0], ["O", "4i", 0.1652, 0, 0.4092], ["O", "4i", 0.1782, 0, 0.0172], ["O", "4i", 0.3187, 0, 0.3584], ["O", "4i", 0.3465, 0, 0.7819], ["O", "4i", 0.5005, 0, 0.3119]], "relaxed_in": "r²SCAN", "starting_structure": "a measured one from the Crystallography Open Database"}, "values": {"host_band_gap_eV": 1.9, "stable_charges": [5, 4, 3, 2], "further_charges_may_be_stable": true, "transition_levels": [{"charges": "+5/+4", "above_valence_band_eV": 1.31, "below_conduction_band_eV": 0.58}, {"charges": "+4/+3", "above_valence_band_eV": 1.54, "below_conduction_band_eV": 0.35}, {"charges": "+3/+2", "above_valence_band_eV": null, "below_conduction_band_eV": null}], "formation_energy_with_fermi_level_at_valence_band_top_eV": {"+5": -5.69, "+4": -4.38, "+3": -2.84, "+2": null}, "formation_energy_with_fermi_level_in_mid_gap_eV": -0.95, "growth_for_these_energies": {"chemical_potentials_from_elements_at_0_K_eV": {"V": -6.1}, "in_equilibrium_with": ["elemental Ag", "solid AgV₃O₈ from the Materials Project", "solid AgVO₃ from the Materials Project"]}, "unpaired_electrons": {"+5": 0, "+4": 1, "+3": 0}, "capture_of_a_carrier": {"charge_before": 4, "captures": "hole", "zero_phonon_line_eV": 1.31, "relaxation_energy_eV": 0.69, "mean_phonon_energy_meV": 67, "huang_rhys_factor": 10.3, "classical_barrier_to_nonradiative_capture_eV": 0.14, "emission_peak_if_radiative_eV": 0.62, "emission_width_at_300_K_eV": 0.54}}, "ground_state": {"method": "r²SCAN", "program": "our DFT code", "energy_above_hull_meV_per_atom": 4, "magnetic_order": "none"}, "notes_on_the_results": {"notes": ["Aligned by the mean electrostatic potential, HSE06's valence-band top lies 0.69 eV below r²SCAN's, and its conduction-band bottom 0.43 eV above r²SCAN's, whose gap is 0.78 eV with the supercell's settings. Unless it is said below, a deep level stays put while those edges move, so its depth changes by that edge's shift.", "The formation energies and levels are from single points in our DFT code with r²SCAN, at the same k-point, on the structures that VASP relaxed: the perfect cell's and the defect's at charges of +5, +4 and +3, and also as the trapped electron distorts it. The elements' energies are our DFT code's too, as the chemical potentials are. The structures, the spins, the orbitals that decide which states count, the band masses and the relaxation that follows a capture are VASP's. So are r²SCAN's own gap and band edges above, and the energy by which the perfect crystal traps a carrier, which therefore compares only roughly with the energies here.", "The level (+3/+2) isn't settled: at a charge of +2, its electron might trap itself in so polar a crystal, and no distortion that would trap it was calculated. It isn't known whether the defect can turn negative.", "At a charge of +3, it has 5 O at 1.74 to 1.93 Å. At a charge of +4, with one unpaired electron and 55% of the atoms' spin on two V, it has 5 O at 1.75 to 1.90 Å. At a charge of +5, it has 5 O at 1.75 to 1.87 Å.", "At a charge of +4 the defect can capture a hole from the valence-band top, which frees 1.31 eV. The atoms then move, by 2.0 amu^½ Å in mass-weighted distance, and give 0.69 eV to phonons, so the emission peaks at 0.62 eV. Of that relaxation, 0.34 eV is the correction for the cell's size, mostly for the ions' polarisation beyond it. The motion and its forces are only those within the cell. By the forces that set off that motion, the phonons' mean energy is 67 meV, and so the Huang–Rhys factor is 10. That makes the band 0.50 eV wide at half its height in the cold, and 0.54 eV at 300 K. The two states' parabolas cross 0.14 eV up, which is the classical barrier to capture without light. Any error in HSE06's gap passes into these energies. Stiff modes rule the phonons' mean energy, so the Huang–Rhys factor is a lower bound. This isn't the light of a transition within V's own d or f shells, which wasn't calculated. The hole is taken from its band's edge, though by this method it first traps itself in this crystal, by 0.36 eV, which would lower the zero-phonon line by as much. In our tests in GaN, this method's emission peaks were 0.15 to 0.9 eV too low.", "Where V has a partly filled d or f shell, its levels are less sure, since r²SCAN misplaces such a shell. At a charge of +5 the correction for the cell's size is 1.7 eV. It takes the charge as a point, and hasn't been tested here at so high a charge, so what rests on that state is less sure than usual.", "These further numbers aren't settled. With a calculated band mass of 1.5 free-electron masses, a hydrogen-like model would bind the electron at a charge of +2 by roughly 0.24 eV.", "Whether a charge more negative than +2 is stable isn't known, since that turns on an energy that this method can't give.", "These numbers aren't settled, and are only for information. With the Fermi level at the valence-band top, the formation energy came out at −1.18 eV or less at a charge of +2, 0.60 eV or less at +1 and 2.47 eV or less at 0. A bound isn't a run's energy, but that of the next charge with a weakly bound carrier added.", "With the Fermi level less than 1.14 eV above the valence-band top its energy is below zero, so it would form until it had pushed the Fermi level back.", "The size correction reaches 1.7 eV, so the energy at a charge of +5 is less sure. The charge +4 is stable by only 0.11 eV, which is within this method's error, so it may not be stable at all. Only its likeliest places were calculated, so a lower one may have been missed. Only the nearest neighbours are listed, so longer bonds may be left out."]}, "run_times": {"this_property": ["Our DFT code, r²SCAN single point (17 atoms, 48 k-points): 9 s on 4 vCPUs (AMD EPYC).", "Our DFT code, HSE06 single point with band energies (17 atoms, 81 k-points, bands at 8 k-points): 3.9 min on 16 vCPUs (AMD EPYC).", "Our DFT code, r²SCAN single point with band energies (17 atoms, 108 k-points, bands at 4 k-points): 21 s on 4 vCPUs (AMD EPYC).", "Our DFT code, r²SCAN DFPT Γ-point phonons, permittivity and Born charges with their ground state (17 atoms, 120 k-points, further k-points of its own for the field's response): 73 s on 16 vCPUs (AMD EPYC).", "pydefect, finite-size charge corrections, 36 runs: 2 to 14 s each on 4 vCPUs (AMD EPYC), summing to 2.4 min.", "Our DFT code, r²SCAN single point, 5 runs (1 k-point): from 44 s (102 atoms) to 92 s (103 atoms, spin-polarised, charged cell) on 4 vCPUs (Intel Xeon), summing to 4.7 min.", "Our DFT code, r²SCAN single point with band energies (17 atoms, 108 k-points, bands at 16 k-points): 22 s on 4 vCPUs (Intel Xeon).", "Its runs, timed or not, include those on the perfect crystal, and any on an element, but not those behind its hull of competing phases."]}}